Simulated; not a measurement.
{"step": "Co(tmeda)Cl2* + SiCl3* → Co(tmeda)Cl* + SiCl4*", "abbreviations": {"tmeda": "tetramethylethylenediamine, C6H16N2"}, "face": "CoSi₂(111)", "about": "Part of a network of reactions for the thermal atomic layer deposition of CoSi2 on itself. The slab was cut from the crystal at rev-vdW-DF2's lattice (a = 5.349 Å), and is 10.7 Å thick, with its lowest 50% of atoms held and Si outermost. In rev-vdW-DF2 it had the lowest surface energy of 18 endings of 9 low-index faces that aren't polar, each in its smallest cell, at chemical potentials midway between those of the film's equilibria with its two neighbouring solids. In rev-vdW-DF2's tests of this slab with Cl, CO and an adatom, a finer k-mesh than the energies' moved an energy of adsorption by up to 0.02 eV (1.6%), a wider cell (where the site was the same) by 0.01 eV (1.2%), and more held layers by 0.09 eV (7.5%), where the percentages are of those energies' mean size.", "method": "Plane-wave PAW DFT in our DFT code. rev-vdW-DF2 made the structures and vibrations, from starts that learned potentials proposed, and r²SCAN+rVV10, optB88-vdW and RPBE are single points on those structures. optB88-vdW is close kin to rev-vdW-DF2, so their agreement shows little, and RPBE has no dispersion, so it binds large fragments too weakly. A star marks what is adsorbed. Each fragment is alone in its cell on a clean face, where a film that grows is crowded and rough. Energies are electronic, with no zero-point energy unless they say so. The slab is Co48Si96, with its lowest 72 atoms held, in a cell of 1.49 nm² by 30 Å, with a dipole correction. Its k-mesh is 2×2 shifted for structures and 3×3 shifted for energies, which are extrapolated from a Gaussian smearing of 0.2 eV. Each energy had a search for lower electronic states. rev-vdW-DF2's also tested for a magnet, and the other methods have spin only where it found one. Wavenumbers are with the slab held still, so by the reduced mass the stretch of a bond to one of its atoms is too low, by up to about half where that atom is much the lighter. Reactants and products are each at their lowest found, and apart, from runs that aren't among those timed here. For a metal complex that any cycle doses, a whole silane, H2, O2, O3 and N2O, that is only among the forms in which it lands from the gas. Atoms count as bonded within 1.22 times the sum of their covalent radii plus 0.1 Å, and hollows of different stacking aren't told apart.", "search": "The learned potential PET-MAD began 18 scans and 40 guesses with the bonds half made, and refined the lowest, which it also tried at 24 other places. Another learned potential climbed from 32 copies of the lowest tops. DFT tried 1 of the lowest paths, and a lower one may exist. Moves between sites and conformers are taken to be faster than the step. One calculator jumped between all these structures, which is the likely cause of any warning on its trajectory's energy.", "known_errors": ["Against 15 barriers of small molecules on Ru, Rh, Ir and NiAl, derived from measurements (three are those of functionals that match molecular beams, one of them RPBE), the mean absolute error was 0.41 eV (46% of the mean size) in rev-vdW-DF2, 0.50 (55%) in r²SCAN+rVV10, 0.35 (39%) in optB88-vdW and 0.16 (18%) in RPBE. On average rev-vdW-DF2 put the 7 from the gas 0.56 eV (77%) too low, the 5 splittings on the surface 0.29 eV (31%) too low and the 3 recombinations 0.28 eV (22%) too high. In rev-vdW-DF2, 29 differences between them of over 0.2 eV (0.87 on average) were 58% off, and 86% had the right sign. So rev-vdW-DF2 missed our pass mark (0.2 eV and 25%, with differences under 50% off and 85% right in sign). RPBE met it. Trends between faces are barely tested. No measured case had a halogen, a precursor or a large ligand, or was on Mo or a silicide.", "In all 26 whole reactions that were checked against tabulated enthalpies (of metal halides, carbonyls and RuO₄), all four methods put the way from the gaseous precursor to the film too far uphill, by a mean 1.6 to 1.9 eV a molecule (47% to 57% of the mean size). Their spread doesn't show this error, and how it's shared among the steps is unknown.", "A random 162 steps were searched again on PET-MAD alone, about three times as hard and from another seed. In rev-vdW-DF2 its top was over 0.1 eV lower (about 14% of a typical barrier) in 24, and that much higher in 11. Only 10 of the lower ones were converged saddles that lead to the products, and those were at most 0.5 eV lower.", "As a test of the program alone, VASP made r²SCAN+rVV10 single points on the same structures for 1099 steps of smaller fragments without spin. Its barriers differed from our DFT code's by a mean 0.004 eV (0.6% of their mean size), and by at most 0.03."], "outcome": "The top is a saddle that was converged on DFT's forces, with a negative curvature along its mode. DFT relaxations from its two sides gave the structures before and after it. Those could stop at 0.05 eV/Å, so either may be a shelf and no true minimum. The Co–Cl distance is already 2.92 Å in the minimum before this saddle, which is past what counts as a bond. DFT also followed that first stretch, and its top lies 0.31 eV lower in rev-vdW-DF2.", "top_above_the_reactants_eV": {"rev-vdW-DF2": 0.51, "r²SCAN+rVV10": 0.41, "optB88-vdW": 0.47, "RPBE": 0.68, "range": "0.27 eV, 52% of their mean size (0.10 eV without RPBE)"}, "reaction_energy_eV": {"rev-vdW-DF2": 0.29, "r²SCAN+rVV10": 0.92, "optB88-vdW": 0.35, "RPBE": -0.09, "range": "1.01 eV, 245% of their mean size (0.63 eV without RPBE)", "signs": "differ, but only by RPBE's"}, "rates": {"about": "By transition-state theory, at kT/h over the highest in free energy of the top and the two sides, with no tunnelling, diffusion or count of equivalent paths. Where two fragments meet, a constant is per site, and is to be multiplied by both coverages. The adsorbate's atoms vibrate harmonically on a rigid slab, with imaginary modes and those under 50 cm⁻¹ raised to that, which understates the entropy of what is loosely bound.", "°C": [200, 300, 400], "forward": {"rev-vdW-DF2_zero_point_change_to_the_top_eV": 0.0, "rev-vdW-DF2_prefactor_over_the_top_at_300_°C_per_s": "2.1e+12", "log10_rate_constant_per_s": {"rev-vdW-DF2": [6.9, 7.9, 8.5], "r²SCAN+rVV10": [2.8, 4.6, 5.9], "optB88-vdW": [7.3, 8.2, 8.8], "RPBE": [5.1, 6.3, 7.2], "range": [4.5, 3.6, 2.9], "range_without_RPBE": [4.5, 3.6, 2.9]}}, "backward": {"rev-vdW-DF2_zero_point_change_to_the_top_eV": -0.04, "rev-vdW-DF2_prefactor_over_the_top_at_300_°C_per_s": "2.3e+12", "log10_rate_constant_per_s": {"rev-vdW-DF2": [10.5, 10.8, 11.1], "r²SCAN+rVV10": [13.0, 13.1, 13.1], "optB88-vdW": [11.5, 11.7, 11.8], "RPBE": [4.5, 6.0, 6.9], "range": [8.5, 7.1, 6.2], "range_without_RPBE": [2.5, 2.3, 2.0]}}}, "in_rev-vdW-DF2": {"apart": {"Co(tmeda)Cl2*": "Co to 1 Co and 2 Si; N to 1 Si; Cl to 1 Si (×2)", "SiCl3*": "Si to 1 Co", "Co(tmeda)Cl*": "Co to 3 Co and 4 Si; N to 1 Si; Cl to 1 Si", "SiCl4*": "no bond to the slab"}, "along_the_path": {"before": {"eV_against_the_top_on_the_structures_mesh": -0.34, "parting_Co1–Cl26_Å": 2.92, "forming_Cl26–Si29_Å": 3.48, "bonded": "Co to 1 Co and 2 Si; Cl to 1 Co and 1 Si; Cl to 1 Si; Si to 1 Co and 1 Si"}, "top": {"eV_against_the_top_on_the_structures_mesh": 0.0, "parting_Co1–Cl26_Å": 3.65, "forming_Cl26–Si29_Å": 2.84, "bonded": "Co to 1 Co and 2 Si; Cl to 1 Si (×3); Si to 1 Co and 2 Si"}, "after": {"eV_against_the_top_on_the_structures_mesh": -0.77, "parting_Co1–Cl26_Å": 4.84, "forming_Cl26–Si29_Å": 2.13, "bonded": "Co to 1 Co and 2 Si; Cl to 1 Si; Cl to 1 Co and 1 Si; Si to 1 Co and 2 Si"}}, "at_the_top": {"bonds_to_the_slab_Å": {"Co1–Co(s)": [2.48], "Co1–Si(s)": [2.49, 2.64], "Cl26–Si(s)": [2.26], "Cl27–Si(s)": [2.19], "Cl28–Si(s)": [2.23], "Si29–Co(s)": [2.17], "Si29–Si(s)": [2.75, 2.86]}, "own_bonds_Å": {"Co1–N6": 2.19, "C2–N6": 1.48, "N6–C7": 1.48, "N6–C11": 1.49, "C11–C14": 1.51, "Co1–N17": 2.31, "C14–N17": 1.48, "N17–C18": 1.48, "N17–C22": 1.48, "Co1–Cl27": 2.44, "Si29–Cl30": 2.1, "Si29–Cl31": 2.08}, "bader_charge_e": -1.12, "bader_charges_e": {"Co1": 0.56, "C2": 0.28, "N6": -0.95, "C7": 0.28, "C11": 0.31, "C14": 0.31, "N17": -0.94, "C18": 0.28, "C22": 0.3, "Cl26": -0.69, "Cl27": -0.69, "Cl28": -0.68, "Si29": 1.66, "Cl30": -0.73, "Cl31": -0.73}, "work_function_eV": {"clean": 5.15, "with_it": 3.98}, "d_band_centre_of_the_bonded_atoms_when_clean_eV": -1.25, "moment_of_the_cell_μB": 2.02, "largest_move_of_a_slab_atom_Å": 0.33, "wavenumbers_cm-1": "91i 44 48 50 61 65 71 76 90 94 106 112 127 127 130 142 150 161 168 198 200 212 220 224 241 245 253 255 264 277 279 298 327 375 376 443 449 468 482 490 510 577 763 786 915 936 982 985 996 1023 1051 1081 1082 1098 1145 1167 1185 1217 1221 1264 1271 1333 1368 1387 1390 1411 1418 1422 1429 1432 1434 1441 1443 1448 1453 1456 1458 2884 2890 2893 2896 2900 2903 2983 2995 2996 3000 3002 3005 3052 3066 3072 3085", "structure_Å": "Co1 0.00 0.00 1.70; C2 -2.46 0.54 3.46; H3 -2.10 1.57 3.45; H4 -3.11 0.41 2.58; H5 -3.06 0.36 4.37; N6 -1.34 -0.42 3.38; C7 -1.93 -1.78 3.39; H8 -1.14 -2.54 3.36; H9 -2.54 -1.92 4.31; H10 -2.57 -1.91 2.51; C11 -0.48 -0.27 4.58; H12 0.15 -1.17 4.66; H13 -1.10 -0.23 5.50; C14 0.39 0.97 4.50; H15 0.94 1.11 5.45; H16 -0.24 1.87 4.36; N17 1.33 0.90 3.36; C18 1.90 2.25 3.13; H19 1.12 2.95 2.81; H20 2.67 2.19 2.34; H21 2.38 2.62 4.06; C22 2.48 0.04 3.70; H23 2.15 -0.95 4.05; H24 3.11 -0.10 2.82; H25 3.08 0.52 4.50; Cl26 -1.12 3.46 2.04; Cl27 1.06 -2.17 2.07; Cl28 -6.09 5.86 2.06; Si29 -3.50 4.99 1.79; Cl30 -4.26 3.39 2.91; Cl31 -2.84 6.33 3.24; Co(s) 0.08 -0.45 -0.73; Si(s) 1.16 1.40 0.01; Si(s) -2.05 -0.39 0.08; Si(s) -2.08 3.27 0.00; Si(s) 1.17 -2.32 -0.11; Si(s) -5.56 5.25 -0.02; Co(s) -3.29 5.18 -0.36"}}, "notes": ["SiCl4* is taken as it lands from the gas, with no full bond from its Si to the slab. A form with one may be much lower, and may be the one in which it lands on another face.", "Whatever has over nine atoms other than H is in a wider cell than the rest. Each energy is taken against its own cell's clean slab.", "Past the top further bonds part, to give Co(tmeda)Cl* + SiCl3* + Cl*, so the path doesn't end at the equation's products, and any backward rate follows only from detailed balance.", "In r²SCAN+rVV10 the top lies below the reactants or the products, so the barrier is only the rise to the higher of those."], "run_times": ["a search for a fragment's poses with the learned potential PET-MAD (171 atoms): 2,163 s on 16 vCPUs (Intel Xeon).", "a search for a step's saddles with the learned potential PET-MAD (175 atoms): 4,999 s on 16 vCPUs (AMD EPYC).", "rev-vdW-DF2 search for a saddle and its ends in our DFT code, with the learned potential PET-MAD choosing the steps, 2 runs (175 atoms): 4,701 to 7,396 s each on 16 vCPUs (AMD EPYC, Intel Xeon).", "rev-vdW-DF2 relaxation of a slab in our DFT code (144 atoms): 66 s on 16 vCPUs (AMD EPYC).", "rev-vdW-DF2 single point on a slab in our DFT code, with a search for lower electronic states, 2 runs (144 atoms): 41 to 635 s each on 16 vCPUs (AMD EPYC).", "r²SCAN+rVV10 single point on a slab in our DFT code, with a search for lower electronic states (144 atoms): 256 s on 16 vCPUs (AMD EPYC).", "optB88-vdW single point on a slab in our DFT code, with a search for lower electronic states (144 atoms): 76 s on 16 vCPUs (AMD EPYC).", "RPBE single point on a slab in our DFT code, with a search for lower electronic states (144 atoms): 65 s on 16 vCPUs (AMD EPYC).", "searches for saddles and their ends with a learned potential, and not DFT (175 atoms): 27 s on one shared H100.", "rev-vdW-DF2 single point on a slab in our DFT code, with a search for lower electronic states (175 atoms): 910 s on 32 vCPUs (AMD EPYC).", "r²SCAN+rVV10 single point on a slab in our DFT code, with a search for lower electronic states (175 atoms): 643 s on 32 vCPUs (AMD EPYC).", "optB88-vdW single point on a slab in our DFT code, with a search for lower electronic states (175 atoms): 451 s on 32 vCPUs (AMD EPYC).", "RPBE single point on a slab in our DFT code, with a search for lower electronic states (175 atoms): 411 s on 32 vCPUs (Intel Xeon).", "rev-vdW-DF2 force constants of an adsorbate by finite differences in our DFT code, 6 runs (175 atoms): 1,291 to 2,238 s each on 16 vCPUs (AMD EPYC, Intel Xeon)."]}